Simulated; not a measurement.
{"formula": "NbNi2Pt6", "space_group": "C2/m", "property": "orbital make-up of the electronic states", "method": {"name": "r²SCAN, with Löwdin's projections of the states", "program": "our DFT code", "known_error": "In our tests on 61 crystals, our DFT code and VASP agreed within 0.05 eV on a centre and 1 point on a share nine times in ten, but another choice of orbitals often changes a share by 10 to 60% of itself, and typically moves a centre by 0.1 eV, or by 0.3 for an early metal's d and 0.7 for a metal's p."}, "notes": ["Our DFT code projects the states on free atoms' orbitals, made orthogonal by Löwdin's method, and our own script averages over energy, so counts and shares are approximate.", "A shell's centre is the mean energy of the middle 80% of its filled states, over all its element's atoms, and its marks are the means around their 10% and 90% points. Its count includes its share of the bonds, so a formally empty shell has one too.", "Energies are from the Fermi level, and states are counted down to −12 eV, or −17 for Nb 4d. A shell may have gaps between its marks, so its centre is a mean and needn't be a level. Weight in a distant band can pull a mark far out, and the centre too.", "Densities of states are of both spins, and are converged to about 5%, except beside narrow peaks and in dips. Those at the Fermi level are averaged over about 0.1 eV, so beside a steep edge they take in its tail.", "The rest of the states lies in shells that aren't named, such as most elements' outer s, or in no orbital, as between the atoms. Most metals' empty p shells aren't projected on, so their neighbours' counts and shares take in part of that weight.", "These states are calculated without spin–orbit coupling, which would split Pt 5d.", "The remaining notes are on the crystal's structure and ground state.", "r²SCAN can give a metal moments that are too large, or that the real one lacks, and can choose the wrong order."], "caution": "The crystal's structure or ground state is in some doubt; see the notes after the results.", "structure": {"cell": {"a": 11.651, "b": 3.84, "c": 6.187, "beta": 108.89}, "sites": [["Nb", "2a", 0, 0, 0], ["Ni", "4i", 0.447, 0, 0.6657], ["Pt", "4i", 0.1058, 0, 0.6681], ["Pt", "4i", 0.2182, 0, 0.3346], ["Pt", "4i", 0.342, 0, 0.9965]], "relaxed_in": "r²SCAN", "starting_structure": "a calculated one from the Alexandria database"}, "values": {"filled_shells": {"Nb 4d": {"electrons_per_atom": 4.1, "centre_eV": -3.92, "lower_mark_eV": -6.5, "upper_mark_eV": -1.1}, "Ni 3d": {"electrons_per_atom": 8.8, "centre_eV": -1.87, "lower_mark_eV": -4.0, "upper_mark_eV": -0.6}, "Pt 5d": {"electrons_per_atom": 8.9, "centre_eV": -3.72, "lower_mark_eV": -6.2, "upper_mark_eV": -1.1}}, "states_at_the_fermi_level_per_eV_per_atom": 0.68, "mean_states_per_eV_per_atom_in_ranges_from_the_fermi_level": {"−1.5 to 0 eV": 1.23, "−0.3 to 0 eV": 0.76, "0 to 0.3 eV": 0.75, "0 to 1.5 eV": 0.64}, "shares_at_the_fermi_level_percent": {"Pt 5d": 51, "Ni 3d": 31, "Nb 4d": 7, "the rest": 11}, "states_at_the_fermi_level_per_eV_per_atom_of_its_element": {"Nb 4d": 0.41, "Ni 3d": 0.95, "Pt 5d": 0.52}}, "ground_state": {"method": "r²SCAN", "program": "our DFT code", "energy_above_hull_meV_per_atom": 46, "magnetic_order": "antiferromagnetic", "kind_of_order_is_decided_in_this_method": false}, "notes_on_the_results": {"notes": ["Within 1.5 eV of the Fermi level the density of states, per eV and atom and averaged over about 0.1 eV, is highest (1.63) at −1.15 eV. Within 1.5 eV of the Fermi level it is lowest (0.51) at +0.50 eV.", "The remaining notes are on the crystal's structure and ground state.", "The magnetic order is undecided, since the lowest states are too close to rank with confidence."]}, "run_times": {"this_property": ["Our DFT code, r²SCAN single point with density of states (18 atoms, 216 k-points, 1,122-point k-mesh for the density of states, spin-polarised): 2.3 min on 16 vCPUs (AMD EPYC)."]}}